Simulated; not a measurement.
{"formula": "GdCuPb", "space_group": "P6_3/mmc", "property": "Mössbauer parameters", "of": {"nucleus": "155Gd"}, "method": {"name": "r²SCAN", "program": "dft", "known_error": "In our tests its isomer shifts missed 17 measured ones by 0.02 mm/s on average, of a range of 0.7."}, "notes": ["The parameters are for atoms at rest. Velocities are for the γ ray of 86.5 keV. The coupling is eQVzz, for the ground level's tabulated quadrupole moment Q of +1270 mb (Stone, IAEA, INDC(NDS)-0833, 2021).", "The isomer shift is against a source in SmPd₃, from the density at the nucleus by a straight line that is fitted to the measured shifts of 17 sites. Thirteen of those sites are in closely related silicides, and none is in an oxide. In our tests on three metals, Vzz was 0.4 to 1.6 times the measured one.", "Spin–orbit coupling is left out, which can move the gradients at and beside Gd and Pb. In our tests it moved some heavy elements' by next to nothing, and Bi's in Bi₂Se₃ by over half.", "The gradients are those of the magnetic state, whose order, uneven filling of the orbitals or slight distortion can give a site a gradient or an asymmetry that the structure's symmetry forbids.", "The remaining notes are on the crystal's structure and ground state.", "A real form can lie above another if it is made at high pressure or temperature. DFT can also misrank two forms, as r²SCAN puts rutile above anatase, and hcp Co above bcc.", "r²SCAN can choose the wrong magnetic order in a metal."], "values": {"sites": {"Gd": {"isomer_shift_mm_per_s": 0.55, "quadrupole_coupling_mm_per_s": -1.28, "Vzz_1e21_V_per_m2": -2.9, "asymmetry": 0.07, "Vzz_axis": "along c"}}}, "structure": {"cell": {"a": 4.587, "c": 7.581}, "sites": [["Gd", "2a", 0, 0, 0], ["Cu", "2c", "1/3", "2/3", 0.25], ["Pb", "2d", "1/3", "2/3", 0.75]], "relaxed_in": "r²SCAN", "starting_structure": "a calculated one from the Materials Project"}, "ground_state": {"method": "r²SCAN", "program": "dft", "energy_above_hull_meV_per_atom": 69, "magnetic_order": "antiferromagnetic"}, "notes_on_the_results": {"notes": ["No hyperfine field is given, since in our tests at Eu and Gd its contact part was 3 to 8 times the whole measured field.", "The remaining notes are on the crystal's structure and ground state.", "The crystal lies 69 meV per atom above another structure of this formula, one built by analogy with a form of GdAuPb, in space group F-43m."]}, "run_times": {"this_property": ["r²SCAN single point with electric field gradients, 2 runs (12 atoms, spin-polarised): 73 s (320 k-points) and 1.8 min (686 k-points) on 16 vCPUs (AMD EPYC)."]}}